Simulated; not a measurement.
{"formula": "Mg2AuGa", "space_group": "Fm-3m", "property": "relaxed structure and formation energy", "method": {"name": "r²SCAN", "program": "dft", "known_error": "On alloys and other crystals with few anions or none in our tests, it missed measured formation enthalpies by 0.05 eV per atom and volumes by 1.5% on average. Its competing phases and elements may have used any of our builds. Put on one zero, their energies agreed within 0.13 meV per atom in nine of ten, but about one magnetic run in fifty ended in another state."}, "notes": ["A learned potential took the relaxation's first steps, and DFT finished it. No distortion of lower symmetry was looked for, except any that an order of spins or orbitals brings, so the crystal may be unstable against one.", "The values with spin–orbit coupling rest on a further run, with no atom moved. All the others leave it out.", "The hull is built from a list of measured and predicted phases of these elements, in the same method. Most of those were relaxed by a learned potential and then loosely by DFT, which in a few left the potential's cell as it was.", "In our tests the cohesive energies of 22 transition metals missed by 0.4 eV per atom on average, and a compound carries its elements' errors in proportion.", "The states at the Fermi level are averaged over about 0.1 eV.", "The formation energy is relative to hcp Mg, fcc Au and α-Ga."], "caution": "Some of these results are doubtful; see the notes after them.", "structure": {"cell": {"a": 6.59}, "sites": [["Mg", "8c", 0.25, 0.25, 0.25], ["Au", "4a", 0, 0, 0], ["Ga", "4b", 0.5, 0.5, 0.5]], "relaxed_in": "r²SCAN", "before_relaxation": {"source": "a calculated one from the Alexandria database", "space_group": "Fm-3m", "cell": {"a": 6.679}, "sites": [["Mg", "8c", 0.25, 0.25, 0.25], ["Au", "4a", 0, 0, 0], ["Ga", "4b", 0.5, 0.5, 0.5]]}}, "values": {"formation_energy_eV_per_atom": -0.356, "energy_above_hull_meV_per_atom": 49, "cohesive_energy_eV_per_atom": 2.78, "band_gap_eV": 0.0, "states_at_fermi_level_per_eV_per_atom": 0.31, "unenhanced_sommerfeld_coefficient_mJ_per_K2_per_mol_of_atoms": 0.73, "density_g_per_cm3": 7.32, "volume_Å3_per_atom": 17.89, "magnetic_order": "none", "formation_energy_with_spin_orbit_eV_per_atom": -0.364, "band_gap_with_spin_orbit_eV": 0.0, "states_at_fermi_level_with_spin_orbit_per_eV_per_atom": 0.29, "dimensions_of_bonding": 3, "is_polar": false, "nearest_neighbours_Å": {"Mg–Au": 2.85, "Mg–Ga": 2.85}, "neighbours": {"Mg": "4 Ga at 2.85 Å, 4 Au at 2.85 Å and 6 Mg at 3.30 Å", "Au": "8 Mg at 2.85 Å and 6 Ga at 3.30 Å", "Ga": "8 Mg at 2.85 Å and 6 Au at 3.30 Å"}, "lowest_mixture_of_other_formulas": [{"formula": "Mg5Au3", "space_group": "I4/mcm", "share_of_atoms": 0.571, "formation_energy_eV_per_atom": -0.542, "structure_is_from": "Alexandria"}, {"formula": "MgGa2", "space_group": "P6_3/mmc", "share_of_atoms": 0.321, "formation_energy_eV_per_atom": -0.149, "structure_is_from": "the Materials Project"}, {"formula": "MgAuGa", "space_group": "P-62m", "share_of_atoms": 0.107, "formation_energy_eV_per_atom": -0.447, "structure_is_from": "the Materials Project"}], "energy_above_that_mixture_meV_per_atom": 49}, "notes_on_the_results": {"notes": ["Another structure of this formula, one from Alexandria in space group P2_1/m, lies 43 meV per atom below the crystal. That structure has a formation energy of −0.399 eV per atom and 18.6 Å³ per atom, and is listed with 8 atoms in its primitive cell. On its own mesh of k-points, that structure's gap is zero in r²SCAN.", "No lower state came from starting with parallel or opposed spins."]}, "run_times": {"relaxation_and_ground_state": ["The learned potential PET-MAD, first guess at the structure, which DFT may not use (4 atoms): 15 s on 4 vCPUs (AMD EPYC).", "r²SCAN single point, 7 runs: from 6 s (4 atoms, 5×5×5 k-mesh, spin-polarised) to 19 s (8 atoms, 256 k-points, spin-polarised, light settings) on 4 vCPUs (Intel Xeon), summing to 67 s.", "r²SCAN relaxation, 2 runs (4 atoms, 5 steps): 8 s (8×8×8 k-mesh) and 16 s (14×14×14 k-mesh) on 4 vCPUs (Intel Xeon).", "r²SCAN single point with band energies (4 atoms, 9×9×9 k-mesh, bands at 108 k-points): 10 s on 4 vCPUs (Intel Xeon).", "r²SCAN single point with density of states (4 atoms, 2,000 k-points): 11 s on 4 vCPUs (Intel Xeon).", "r²SCAN+SOC single point with density of states (4 atoms, 2,000 k-points): 7 s on 16 vCPUs (Intel Xeon).", "Together these used 10 vCPU-minutes."]}}